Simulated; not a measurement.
{"formula": "ZnInGa2", "space_group": "P4/mmm", "property": "Bader charges", "method": {"name": "r²SCAN, with Bader's analysis of the density", "program": "our DFT code", "known_error": "In our tests on over 100 crystals, our DFT code's and VASP's mean charges of an element differed by 0.01 e in the median, and by about 0.3 e at most, in perchlorates, where our DFT code's match a calculation with all the electrons."}, "notes": ["A Bader charge is not an oxidation state: in a salt it's usually smaller, and in an alloy it also counts how the atoms share the space.", "Our own script averages the atoms' charges, and gives any maximum of the density on a bond between two like atoms of a non-metal or metalloid to those atoms.", "Electrons between the atoms, as in an electride, count as an atom's unless the density has a maximum there."], "caution": "The crystal's structure or ground state is in some doubt; see the notes after the results.", "structure": {"cell": {"a": 3.03, "c": 8.349}, "sites": [["Zn", "1a", 0, 0, 0], ["In", "1b", 0, 0, 0.5], ["Ga", "2h", 0.5, 0.5, 0.2139]], "relaxed_in": "r²SCAN", "starting_structure": "a calculated one from the Alexandria database"}, "values": {"mean_charges_e": {"Zn": 0.04, "In": 0.14, "Ga": -0.09}, "mean_basin_volumes_Å3": {"Zn": 15.6, "In": 22.5, "Ga": 19.3}}, "ground_state": {"method": "r²SCAN", "program": "our DFT code", "energy_above_hull_meV_per_atom": 128, "magnetic_order": "none"}, "notes_on_the_results": {"notes": ["The remaining notes are on the crystal's structure and ground state.", "The crystal's relaxation moved far from the starting structure."]}, "run_times": {"this_property": ["Our DFT code, r²SCAN single point with Bader charges (4 atoms, 2,700 k-points): 28 s on 4 vCPUs (Intel Xeon)."]}}